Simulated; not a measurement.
{"material": "V3CP", "space_group": "Cmcm (63)", "method": "Plane-wave PAW DFT in our DFT code, on a perfect, fully ordered crystal, which may really be disordered, or stable only at another pressure or temperature. The main method, r²SCAN, relaxed it at 0 K within its space group, and searched its primitive cell for a lower electronic or magnetic state. Its Fermi surface is in r²SCAN, PBEsol, LAK (the meta-GGA of Lebeda, Aschebrock and Kümmel) and HSE06, all from that structure and any moments, with no further search. Spin–orbit coupling is left out unless it's named. The interpolated bands were cut into sheets at a row of energies, for a thermal mean at 295 K, and Chambers's formula was summed over the electrons' semiclassical orbits on them, without magnetic breakdown. Except in any section on phonons, the scattering isn't calculated. Every state is assumed to have either the same mean free path λ or the same relaxation time, whose size then cancels from the weak-field Hall coefficient.", "definitions": "The Hall tensor R is that of E = (R B) × J, and is negative for electrons. Its mean is a third of its trace. The Hall density is 1/|eR|, from that mean, and counts the carriers only for a single round pocket. ρλ is the resistivity times an equal path, and its mean is that of the mean conductivity. The Hall mobility is the size of the mean R over the mean resistivity, so in an anisotropic metal it mixes directions. It's left out where the anisotropy is extreme, or puts it above the mobility for every choice of axes. The ballistic conductance is per area of the named plane. x lies along a, y in the plane of a and b, and z at right angles to both.", "tests": "Our tests, as shares of a Hall tensor's largest component (or of 0.5e-10 m³/C, if that is more), for assumed scattering: in the main method, finer meshes and sheets moved about 4,000 metals' tensors at 0 K by a median 0.3%, about one in 100 by over 10%, and the worst by 56%. Our own sum over the triangles stands in for the orbits where the usual sheets failed, where ρλ differs over tenfold between directions, or where the tensors at 0 and 295 K lie very far apart. In PBEsol, VASP with BoltzTraP2 repeated 131 cells of up to 8 atoms within a median 2.5% for equal paths and 5% for equal times, though a tenth were over about 20% off, and the worst 73%. The finer settings moved the mean transverse magnetoresistance at 100 T nm by a median 0.3% of itself and up to 20%, where it's over 0.001%. HSE06's k-mesh is twice as coarse as the others', and neither it nor the phonons' meshes were tested.", "lab_check": "Our Hall coefficients missed their lab check, which was fixed beforehand for equal paths. In 15 nonmagnetic compounds at room temperature, two of them silicides and none an aluminide, the main method's differed from the measured ones by a median 59%, with one sign wrong, and 5 of 14 elements' signs were wrong too. For equal times the compounds' differed by 57%, with no sign wrong. With the phonons' own scattering they differed by 39%, with no sign wrong, in the 14 that gave a value. Most of the measurements are of films or were read off figures, and three doubtful ones were left out. Other studies of three of our worst misses, which we looked for only afterwards, differ from those used by up to tenfold and lie nearer to ours, so these figures may overstate our errors up to twofold.", "series": ["Crystals in Cmcm with 2 C, 2+4 V and 2 X in the primitive cell: Hall coefficients"], "doubts": ["Some of these results are doubtful; see the notes after them."], "with_the_phonons'_scattering": "Its phonons weren't calculated, so its stability is unchecked too.", "Hall_coefficient_at_295_K_for_assumed_scattering_1e-10_m3_C": {"r²SCAN": {"equal_mean_free_paths": {"field along a": -4.23, "field along b": -1.22, "field along c": -0.674, "mean": -2.04}, "equal_relaxation_times": {"field along a": -4.28, "field along b": -1.81, "field along c": -1.67, "mean": -2.59}}, "PBEsol": {"equal_mean_free_paths": {"field along a": -3.31, "field along b": -0.944, "field along c": -0.879, "mean": -1.71}, "equal_relaxation_times": {"field along a": -3.56, "field along b": -1.4, "field along c": -1.52, "mean": -2.16}}, "LAK": {"equal_mean_free_paths": {"field along a": -4.53, "field along b": -1.23, "field along c": -0.523, "mean": -2.09}, "equal_relaxation_times": {"field along a": -4.58, "field along b": -1.91, "field along c": -1.43, "mean": -2.64}}, "HSE06": {"equal_mean_free_paths": {"field along a": -3.56, "field along b": -0.188, "field along c": -0.835, "mean": -1.53}, "equal_relaxation_times": {"field along a": -4.52, "field along b": -1.72, "field along c": -1.6, "mean": -2.61}}}, "its_mean_for_equal_paths": {"sign": "All 4 methods with a value have it negative, though they share that assumption.", "range_across_methods_1e-10_m3_C": 0.56, "as_percent_of_their_mean_size": 30.0}, "from_that_mean": {"r²SCAN": {"sign": "as of electrons", "Hall_density_1e22_per_cm3": 3.06, "Hall_density_per_atom": 0.342, "Hall_mobility_for_each_nm_of_path_cm2_V_s": 1.78}, "PBEsol": {"sign": "as of electrons", "Hall_density_1e22_per_cm3": 3.65, "Hall_density_per_atom": 0.408, "Hall_mobility_for_each_nm_of_path_cm2_V_s": 1.52}, "LAK": {"sign": "as of electrons", "Hall_density_1e22_per_cm3": 2.98, "Hall_density_per_atom": 0.333, "Hall_mobility_for_each_nm_of_path_cm2_V_s": 1.82}, "HSE06": {"sign": "as of electrons", "Hall_density_1e22_per_cm3": 4.09, "Hall_density_per_atom": 0.457, "Hall_mobility_for_each_nm_of_path_cm2_V_s": 1.23}}, "by_band_in_r²SCAN_for_equal_paths": {"about": "The bands near the Fermi level, upwards in energy, but for those with next to no part. Two that a screw axis sticks together on a face of the zone count as one.", "bands": [{"percent_of_the_conductivity": 46.7, "part_of_the_mean_Hall_coefficient_1e-10_m3_C": 0.311}, {"percent_of_the_conductivity": 49.8, "part_of_the_mean_Hall_coefficient_1e-10_m3_C": -1.65}, {"percent_of_the_conductivity": 3.4, "part_of_the_mean_Hall_coefficient_1e-10_m3_C": -0.703}]}, "magnetoresistance": {"about": "The rise of the resistivity in a field, in % and to no finer than 0.001, for equal paths. It depends only on the field times the path. A mean is over fields and currents along x, y and z. These values have no lab check.", "transverse_mean": {"r²SCAN": {"100 T nm": 1.8, "1000 T nm": 43.0}, "PBEsol": {"100 T nm": 2.0, "1000 T nm": 45.0}, "LAK": {"100 T nm": 1.8, "1000 T nm": 43.0}, "HSE06": {"100 T nm": 1.2, "1000 T nm": 32.0}}, "longitudinal_mean": {"r²SCAN": {"100 T nm": 0.83, "1000 T nm": 17.0}, "PBEsol": {"100 T nm": 0.92, "1000 T nm": 20.0}, "LAK": {"100 T nm": 0.83, "1000 T nm": 17.0}, "HSE06": {"100 T nm": 0.54, "1000 T nm": 12.0}}, "in_r²SCAN_at_100_T_nm": {"field along x": {"current along x": 0.57, "current along y": 2.6, "current along z": 1.0}, "field along y": {"current along x": 1.7, "current along y": 1.6, "current along z": 1.8}, "field along z": {"current along x": 1.5, "current along y": 2.4, "current along z": 0.36}}}, "Fermi_surface": {"r²SCAN": {"rho_lambda_1e-16_ohm_m2": {"along a": 10.4, "along b": 20.8, "along c": 8.49, "mean": 11.5}, "mean_speed_1e5_m_s": 3.15, "ballistic_conductance_1e15_S_m2": {"(001)": 0.758, "(100)": 0.677, "(010)": 0.453, "(110)": 0.657, "(101)": 0.714, "(011)": 0.674, "(111)": 0.692}}, "PBEsol": {"rho_lambda_1e-16_ohm_m2": {"along a": 10.1, "along b": 20.1, "along c": 8.45, "mean": 11.2}, "mean_speed_1e5_m_s": 3.01, "ballistic_conductance_1e15_S_m2": {"(001)": 0.765, "(100)": 0.698, "(010)": 0.469, "(110)": 0.676, "(101)": 0.73, "(011)": 0.684, "(111)": 0.709}}, "LAK": {"rho_lambda_1e-16_ohm_m2": {"along a": 10.5, "along b": 20.9, "along c": 8.46, "mean": 11.5}, "mean_speed_1e5_m_s": 3.23, "ballistic_conductance_1e15_S_m2": {"(001)": 0.758, "(100)": 0.672, "(010)": 0.449, "(110)": 0.652, "(101)": 0.71, "(011)": 0.675, "(111)": 0.688}}, "HSE06": {"rho_lambda_1e-16_ohm_m2": {"along a": 11.3, "along b": 25.1, "along c": 8.86, "mean": 12.5}, "mean_speed_1e5_m_s": 4.13, "ballistic_conductance_1e15_S_m2": {"(001)": 0.72, "(100)": 0.631, "(010)": 0.385, "(110)": 0.607, "(101)": 0.658, "(011)": 0.632, "(111)": 0.637}}}, "at_0_K": {"Hall_coefficient_1e-10_m3_C": {"r²SCAN": {"equal_mean_free_paths": {"field along a": -4.07, "field along b": -1.1, "field along c": -0.253, "mean": -1.81}, "equal_relaxation_times": {"field along a": -4.28, "field along b": -1.8, "field along c": -1.75, "mean": -2.61}}}, "largest_change_of_a_component_with_finer_meshes_and_sheets_in_r²SCAN": {"equal_mean_free_paths": {"1e-10_m3_C": 0.033, "percent_of_the_largest_component": 0.8}, "equal_relaxation_times": {"1e-10_m3_C": 0.013, "percent_of_the_largest_component": 0.3}}}, "copper_calculated_likewise": {"Hall_coefficient_at_295_K_1e-10_m3_C": {"with_the_phonons'_scattering": {"r²SCAN": -0.399, "PBEsol": -0.389, "RPBE": -0.477}, "equal_mean_free_paths": {"r²SCAN": -0.357, "PBEsol": -0.358, "LAK": -0.35, "HSE06": -0.375}, "equal_relaxation_times": {"r²SCAN": -0.452, "PBEsol": -0.453, "LAK": -0.444, "HSE06": -0.472}}, "transverse_magnetoresistance_at_100_T_nm_percent": {"r²SCAN": 0.027, "PBEsol": 0.027, "LAK": 0.027, "HSE06": 0.028}}, "structure_in_r²SCAN": {"conventional_cell": {"lengths_A": [3.1089, 9.6227, 7.4778], "angles_deg": [90.0, 90.0, 90.0]}, "primitive_vectors_A": [[1.5544, -4.8114, 0.0], [1.5544, 4.8114, 0.0], [0.0, 0.0, 7.4778]], "fractional_sites": [["V", 0.9358, 0.0642, 0.25], ["V", 0.0642, 0.9358, 0.75], ["V", 0.6351, 0.3649, 0.055], ["V", 0.3649, 0.6351, 0.555], ["V", 0.6351, 0.3649, 0.445], ["V", 0.3649, 0.6351, 0.945], ["C", 0.0, 0.0, 0.0], ["C", 0.0, 0.0, 0.5], ["P", 0.2539, 0.7461, 0.25], ["P", 0.7461, 0.2539, 0.75]]}, "notes_on_the_results": {"doubts": ["In HSE06 the program warned of a possible lower state, with a gap or unpaired spins, though true metals can get that warning too. None was searched for.", "In r²SCAN its ρλ differs 2.5-fold between directions, so a polycrystal's Hall coefficient can lie far from this mean."]}, "run_times": ["relaxation of the crystal in our DFT code, with no result as it ran out of memory: 363 s on 32 vCPUs (Intel Xeon).", "r²SCAN relaxation of the crystal, with a search for lower electronic states, in our DFT code (10 atoms): 68 s on one H100.", "r²SCAN Fermi sheets at 295 K, with their orbits in a magnetic field, in our DFT code (10 atoms): 510 s on 16 vCPUs (Intel Xeon).", "r²SCAN Fermi sheets at 0 K, with their orbits in a magnetic field, in our DFT code, 2 runs (10 atoms): 58 to 65 s each on 16 vCPUs (AMD EPYC).", "PBEsol Fermi sheets at 295 K, with their orbits in a magnetic field, in our DFT code (10 atoms): 201 s on 16 vCPUs (AMD EPYC).", "LAK Fermi sheets at 295 K, with their orbits in a magnetic field, in our DFT code (10 atoms): 174 s on 16 vCPUs (AMD EPYC).", "HSE06 Fermi sheets at 295 K, with their orbits in a magnetic field, in our DFT code (10 atoms): 219 s on 16 vCPUs (AMD EPYC)."]}